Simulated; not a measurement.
{"formula": "Pd3Hg", "space_group": "I4/mmm", "property": "electric field gradients and quadrupole couplings", "method": {"name": "r²SCAN", "program": "our DFT code", "known_error": "These runs use's own PAW data, which differ from the ground state's."}, "notes": ["The gradients are for atoms at rest. Vzz is the tensor's principal value of largest size. A coupling is the size of eQVzz/h, for the isotope's tabulated quadrupole moment Q (Stone, IAEA, INDC(NDS)-0833, 2021). A site's number counts its element's sites in the structure's order.", "Spin–orbit coupling is left out, which can move the gradients at and beside Hg. In our tests it moved some heavy elements' by next to nothing, and Bi's in Bi₂Se₃ by over half.", "We haven't compared a gradient at Hg with measurement, so the known error doesn't cover it."], "caution": "Some of these results are doubtful; see the notes after them.", "structure": {"cell": {"a": 4.017, "c": 7.989}, "sites": [["Pd", "2a", 0, 0, 0], ["Pd", "4d", 0, 0.5, 0.25], ["Hg", "2b", 0, 0, 0.5]], "relaxed_in": "r²SCAN", "starting_structure": "a calculated one from the Materials Project"}, "values": {"sites": {"Pd1": {"Vzz_1e21_V_per_m2": -3.35, "asymmetry": 0.0, "isotope": "105Pd", "quadrupole_coupling_size_MHz": 53.4, "highest_NQR_line_MHz": 16.0}, "Pd2": {"Vzz_1e21_V_per_m2": -0.91, "asymmetry": 0.0, "isotope": "105Pd", "quadrupole_coupling_size_MHz": 14.6, "highest_NQR_line_MHz": 4.37}, "Hg": {"Vzz_1e21_V_per_m2": -0.01}}}, "ground_state": {"method": "r²SCAN", "program": "our DFT code", "energy_above_hull_meV_per_atom": 0, "magnetic_order": "none"}, "notes_on_the_results": {"notes": ["At Hg, a coarser mesh of k-points changes the gradient by 250%.", "The gradient at Pd1 and Pd2 is what is left of large parts that cancel. In our repeats of gradients over 0.3 × 10²¹ V/m² that passed our other checks, our DFT code's and VASP's sizes differed by over a quarter at 3 of 36 sites of Pd.", "At Pd1 and Pd2, a coarser mesh of k-points may change the gradient by up to a quarter, or by 0.04 × 10²¹ V/m² where it is small.", "At Hg the asymmetry comes out as 0.00, with Vzz along c, and 201Hg's coupling and highest NQR line as 0.098 and 0.049 MHz. Only Vzz is given as a value, and it shows only that the gradient is near zero, since in a metal so small a one may be mostly the k-mesh's noise.", "The remaining notes are on the crystal's structure and ground state.", "Learned potentials relaxed some other structures of this formula and put them higher, and DFT didn't calculate them, so one may still be lower."]}, "run_times": {"this_property": ["Our DFT code, r²SCAN single point with electric field gradients (4 atoms, 16,000 k-points): 59 s on 4 vCPUs (Intel Xeon).", "Our DFT code, r²SCAN single point with electric field gradients on a coarser k-mesh as a check (4 atoms, 6,400 k-points): 50 s on 4 vCPUs (Intel Xeon).", "Together these used 7.3 vCPU-minutes."]}}